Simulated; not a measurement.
{"series": "Permittivity and gap: perovskite SrTiO₃ with n times 1 Mg for Ti and 1 W for Ti, in the lowest arrangement found, stress-free", "what_changes": "the share", "about": "These values are gathered from the members' own records, and the series may have further members that aren't given here. A pair of members is compared in the methods that have both. The methods disagree on it if two put it in opposite orders, each by more than any stated margin, and it's otherwise too close to tell if one is within that margin. Signs are counted likewise. A percentage is null where the mean size is within the margin. Agreement between methods doesn't show that they're right.", "quantities": [{"quantity": "1000 over the mean static permittivity", "methods_and_checks": [{"for": ["n = 0"], "about": "DFT in VASP at 0 K, in small ordered cells, from structures that the learned potential PET-MAD proposed. Each functional has its own relaxations. A ferroelectric cell's permittivity is that of one frozen domain. So a dopant or strain that makes it more polar can lower it here, and yet raise it at room temperature, by bringing the Curie point nearer. No such permittivity has a check against measurements. Of the checks against measurements that bear on such cells, r²SCAN+rVV10 passed 2 and missed 2, as the members' records say. Undoped SrTiO₃ is slightly ferroelectric here in r²SCAN+rVV10 and PBEsol, but not in the LDA, so a change that undoes this can raise its permittivity. The real crystal isn't polar even when cold, because of its ions' quantum motion, which is left out here."}, {"for": ["n = 1 in 4 formula units, Sr₄Ti₂MgWO₁₂"], "about": "DFT in VASP at 0 K, in small ordered cells, from structures that the learned potential PET-MAD proposed. Each functional has its own relaxations. A ferroelectric cell's permittivity is that of one frozen domain. So a dopant or strain that makes it more polar can lower it here, and yet raise it at room temperature, by bringing the Curie point nearer. No such permittivity has a check against measurements. Of the checks against measurements that bear on such cells, r²SCAN+rVV10 passed 2 and missed 3, as the members' records say. It missed the check of changes with doping and alloying. A doped cell is one arrangement in one shape of cell, either of which can decide the sign of a change. Undoped SrTiO₃ is slightly ferroelectric here in r²SCAN+rVV10 and PBEsol, but not in the LDA, so a change that undoes this can raise its permittivity. The real crystal isn't polar even when cold, because of its ions' quantum motion, which is left out here."}], "members": [{"member": "n = 0", "note": "By formal charges, its ions' shifts give a polarisation in µC/cm² of 8.6 in r²SCAN+rVV10, 13.5 in PBEsol and 0 in the LDA. Its own record lists a doubt.", "r²SCAN+rVV10": 1.5, "PBEsol": 3.1, "LDA": 1.5}, {"member": "n = 1 in 4 formula units, Sr₄Ti₂MgWO₁₂", "note": "As the cell repeats, its added Mg and W atoms form endless sheets of sites under 4 Å apart. Its own record lists a doubt.", "r²SCAN+rVV10": 6.4, "PBEsol": 4.3, "LDA": 10.2}], "agreement": {"margin": 0.3, "all methods": {"on_each_member's_sign": {"agree": 2, "disagree": 0}, "on_each_pair's_order": {"agree": 1, "disagree": 0}}, "PBEsol against r²SCAN+rVV10": {"on_each_member's_sign": {"agree": 2, "disagree": 0}, "on_each_pair's_order": {"agree": 1, "disagree": 0}, "mean_difference": -0.25, "mean_absolute_difference_as_percent_of_the_mean_size": 46.8, "mean_absolute_difference_in_changes_between_members_as_percent_of_their_mean_size": 75.5}, "LDA against r²SCAN+rVV10": {"on_each_member's_sign": {"agree": 2, "disagree": 0}, "on_each_pair's_order": {"agree": 1, "disagree": 0}, "mean_difference": 1.9, "mean_absolute_difference_as_percent_of_the_mean_size": 48.1, "mean_absolute_difference_in_changes_between_members_as_percent_of_their_mean_size": 77.6}}}, {"quantity": "the permittivity between fields of ±1 MV/cm along the most polarisable axis", "methods_and_checks": [{"for": ["n = 0"], "about": "DFT in VASP at 0 K, in small ordered cells, from structures that the learned potential PET-MAD proposed. Each functional has its own relaxations. Of the checks against measurements that bear on such cells, r²SCAN+rVV10 passed none and missed 1, as the members' records say."}, {"for": ["n = 1 in 4 formula units, Sr₄Ti₂MgWO₁₂"], "about": "DFT in VASP at 0 K, in small ordered cells, from structures that the learned potential PET-MAD proposed. Each functional has its own relaxations. Of the checks against measurements that bear on such cells, r²SCAN+rVV10 passed none and missed 1, as the members' records say. A doped cell is one arrangement in one shape of cell, either of which can decide the sign of a change."}], "members": [{"member": "n = 0", "note": "The field switches it in r²SCAN+rVV10 and PBEsol. Its own record lists a doubt.", "r²SCAN+rVV10": 239.0, "PBEsol": 267.0, "LDA": 195.0}, {"member": "n = 1 in 4 formula units, Sr₄Ti₂MgWO₁₂", "note": "As the cell repeats, its added Mg and W atoms form endless sheets of sites under 4 Å apart. Its own record lists a doubt.", "r²SCAN+rVV10": 105.0, "PBEsol": 120.0, "LDA": 89.5}], "agreement": {"margin": 5.8, "all methods": {"on_each_member's_sign": {"agree": 2, "disagree": 0}, "on_each_pair's_order": {"agree": 1, "disagree": 0}}, "PBEsol against r²SCAN+rVV10": {"on_each_member's_sign": {"agree": 2, "disagree": 0}, "on_each_pair's_order": {"agree": 1, "disagree": 0}, "mean_difference": 21.5, "mean_absolute_difference_as_percent_of_the_mean_size": 12.5, "mean_absolute_difference_in_changes_between_members_as_percent_of_their_mean_size": 9.7}, "LDA against r²SCAN+rVV10": {"on_each_member's_sign": {"agree": 2, "disagree": 0}, "on_each_pair's_order": {"agree": 1, "disagree": 0}, "mean_difference": -29.8, "mean_absolute_difference_as_percent_of_the_mean_size": 17.3, "mean_absolute_difference_in_changes_between_members_as_percent_of_their_mean_size": 21.3}}}, {"quantity": "the gap, in eV", "methods_and_checks": [{"for": ["n = 0"], "about": "DFT in VASP at 0 K, in small ordered cells, from structures that the learned potential PET-MAD proposed. Each functional has its own relaxations, but for the hybrids and any G₀W₀, which are on the r²SCAN+rVV10 structures. Of the checks against measurements that bear on such cells, HSE06 passed 1 and missed none, as the members' records say."}, {"for": ["n = 1 in 4 formula units, Sr₄Ti₂MgWO₁₂"], "about": "DFT in VASP at 0 K, in small ordered cells, from structures that the learned potential PET-MAD proposed. Each functional has its own relaxations, but for the hybrids and any G₀W₀, which are on the r²SCAN+rVV10 structures. Of the checks against measurements that bear on such cells, HSE06 passed 1 and missed none, as the members' records say. A doped cell is one arrangement in one shape of cell, either of which can decide the sign of a change."}], "members": [{"member": "n = 0", "note": "Its own record lists a doubt.", "r²SCAN+rVV10": 2.38, "PBEsol": 2.12, "LDA": 1.98, "HSE06": 3.49, "dielectric-dependent hybrid": 3.42}, {"member": "n = 1 in 4 formula units, Sr₄Ti₂MgWO₁₂", "note": "As the cell repeats, its added Mg and W atoms form endless sheets of sites under 4 Å apart. Its own record lists a doubt.", "r²SCAN+rVV10": 2.56, "PBEsol": 2.14, "LDA": 2.2, "HSE06": 3.69, "dielectric-dependent hybrid": 3.86}], "agreement": {"margin": 0.02, "all methods": {"on_each_member's_sign": {"agree": 2, "disagree": 0}, "on_each_pair's_order": {"agree": 0, "disagree": 0, "too_close_to_tell": 1}}, "PBEsol against r²SCAN+rVV10": {"on_each_member's_sign": {"agree": 2, "disagree": 0}, "on_each_pair's_order": {"agree": 0, "disagree": 0, "too_close_to_tell": 1}, "mean_difference": -0.34, "mean_absolute_difference_as_percent_of_the_mean_size": 13.8, "mean_absolute_difference_in_changes_between_members_as_percent_of_their_mean_size": 88.9}, "LDA against r²SCAN+rVV10": {"on_each_member's_sign": {"agree": 2, "disagree": 0}, "on_each_pair's_order": {"agree": 1, "disagree": 0}, "mean_difference": -0.38, "mean_absolute_difference_as_percent_of_the_mean_size": 15.4, "mean_absolute_difference_in_changes_between_members_as_percent_of_their_mean_size": 22.2}, "HSE06 against r²SCAN+rVV10": {"on_each_member's_sign": {"agree": 2, "disagree": 0}, "on_each_pair's_order": {"agree": 1, "disagree": 0}, "mean_difference": 1.12, "mean_absolute_difference_as_percent_of_the_mean_size": 45.3, "mean_absolute_difference_in_changes_between_members_as_percent_of_their_mean_size": 11.1}, "dielectric-dependent hybrid against r²SCAN+rVV10": {"on_each_member's_sign": {"agree": 2, "disagree": 0}, "on_each_pair's_order": {"agree": 1, "disagree": 0}, "mean_difference": 1.17, "mean_absolute_difference_as_percent_of_the_mean_size": 47.4, "mean_absolute_difference_in_changes_between_members_as_percent_of_their_mean_size": 144.4}}}]}